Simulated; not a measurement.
{"material": "amorphous SiO₂/largely crystalline HfO₂ with an oxide layer of Hg, at 10.9×10¹⁴ cations/cm²", "family": "thinner and thicker dipole layers between amorphous silica and largely crystalline hafnia", "design": {"dopant": "Hg", "codopant": null, "share": 50, "cations": 12}, "added_cations_1e14_per_cm2": {"Hg": 10.88}, "method": "Learned potentials made this structure. NEP89 quenched the two films, and PET-MAD relaxed them, and then, with every mass set to 25 u, melted the middle of the stack at 5000 K, held it at 3200 K for 4.5 ps, cooled it to 1400 K in 9 ps and then to 100 K, and relaxed it. r²SCAN at 500 eV (PAW, Γ point, dipole correction) then relaxed it for up to 12 steps, towards 0.12 eV/Å. Atoms tagged 0 stayed where the potentials put them, and those tagged 2 moved as one body. The undoped stacks' and crystalline oxides' values were calculated beforehand in the DFT code, with the same PAW files. A threshold shift is the vacuum step of a blank, which is the same stack with a layer of HfO₂, less this stack's. The blank's layer has as many cations as this one. What HSE06 adds to the blank is taken from a blank with eight. No cell was tested for whether bonds still join the silica to the hafnia.", "check_against_measurements": "At this dose the method failed its check. With La, Al and Y, mean shifts from the blank were 0.37 V off, where predicting no shift gives 0.29, though the three came out in the measured order. From the stack with no layer, which wasn't the check's zero, they were 0.20 V off. The measured values were interpolated or scaled from other doses, and the other elements and quantities are unchecked at this one. No measured shift was compared for Hg.", "limits": "There is no silicon channel, gate metal or fixed charge, and the layer was put at the interface by hand. The potentials have no explicit long-range electrostatics. PET-MAD's energies favour large dipoles more than r²SCAN's do, so it probably exaggerates differences between layers. The slab's free faces can set its gap. The melt's height is fixed by an assumed volume for each oxide, which the added thickness mostly repeats.", "note": "This is one small glass. Its step scatters from glass to glass by 0.6 to 1.2 V, depending on the layer, so only the mean of many is a prediction. A state's shares are as the DFT code divides it among the atoms, and another division would give other shares.", "zero_of_the_shifts": "The blank only adds HfO₂ to HfO₂, which should shift nothing, yet its vacuum step lies 0.41 ± 0.05 V from that of the stack with no layer, for an unknown cause. So the zero of these shifts is unsure by about that much, and those from the blank were mostly more negative than the measured ones.", "r2SCAN": {"vacuum_step_hafnia_less_silica_eV": -1.623, "slab_gap_eV": 0.201, "highest_filled_state_shares": {"Si": 0.0, "O": 0.89, "Hf": 0.03, "Hg": 0.08}, "lowest_empty_state_shares": {"Si": 0.0, "O": 0.79, "Hf": 0.03, "Hg": 0.18}, "threshold_shift_V": -0.604, "largest_force_left_eV_per_angstrom": 2.585, "dopants": {"Hg": {"effective_coordination_number": 2.27, "oxygen_bond_angstrom": 2.057, "share_of_its_oxygens_on_Si": 0.35, "share_of_its_oxygens_on_Hf": 0.61}}, "Si_O_Si_bridges": 44, "oxygens_on_one_Si": 8, "O_O_bonds": 0}, "structure_from_the_learned_potentials": {"cell_angstrom": [10.5, 10.5, 31.0], "elements": "Si O O O O O O Si O Si O O Si O Si Si O O O O O O O Si O Si Si Si O Si O O Si O Si O O O Si Si O O O O O O Si Si O O O O O O Si Si O O O O O Si Si O O O O Si O Si O Si O Hf Hf O Hf Hf Hf O O Hf Hf O O Hf Hf O Hf O O O O O O O Hf O Hf Hf O O O Hf O O O O O O Hf O O Hf O O O Hf O O O Hf O O O Hf O Hf O O O O O O O Hf Hf O Hf Hf O O O O O O Hg O O O Hg Hg Hg Hg O Hg O Hg O Hg O Hg O Hg O Hg Hg O", "tags": "000101010101000101100110101010011100000101101001111000110010110010111110122221212221221211212122211112212211221111111222222112211121212112212111111111111111111111111111", "positions_angstrom": [[4.192, 7.309, 6.566], [10.113, 2.678, 7.242], [5.676, 0.878, 5.444], [7.072, 1.084, 10.959], [7.445, 2.252, 6.949], [0.141, 4.135, 12.406], [2.158, 2.069, 6.72], [4.993, 9.321, 11.606], [2.629, 6.923, 6.338], [2.165, 5.775, 14.021], [1.363, 6.406, 8.666], [2.413, 7.178, 10.894], [7.486, 5.762, 8.9], [6.693, 7.176, 8.787], [5.198, 10.013, 6.263], [8.263, 0.353, 10.122], [8.448, 8.192, 6.699], [7.548, 5.278, 10.412], [1.066, 9.619, 12.428], [10.499, 6.681, 6.298], [5.989, 3.708, 5.576], [4.094, 0.155, 11.607], [0.64, 8.807, 9.943], [3.377, 1.341, 7.516], [0.775, 1.005, 10.406], [1.363, 6.176, 7.038], [6.729, 2.057, 12.229], [5.959, 2.256, 6.326], [3.373, 1.444, 13.751], [1.162, 3.162, 7.402], [6.44, 9.789, 7.284], [6.856, 1.381, 13.694], [1.075, 7.236, 10.035], [2.655, 6.52, 15.344], [8.837, 1.728, 7.546], [5.156, 6.067, 6.206], [8.263, 9.516, 9.102], [6.666, 4.734, 7.946], [5.213, 7.354, 9.404], [10.305, 5.731, 12.305], [4.788, 8.552, 5.66], [7.607, 3.446, 12.225], [4.736, 6.26, 10.502], [4.737, 2.256, 7.426], [0.31, 1.938, 14.054], [1.644, 3.34, 8.957], [6.424, 5.077, 6.352], [0.396, 3.52, 13.902], [1.057, 6.898, 21.732], [5.181, 2.523, 12.059], [8.745, 5.859, 12.684], [8.926, 6.031, 8.217], [8.643, 1.626, 9.154], [3.774, 10.405, 6.932], [3.823, 1.637, 12.219], [7.49, 5.058, 12.018], [4.245, 7.67, 8.163], [7.83, 5.786, 5.851], [5.16, 8.821, 10.091], [1.404, 4.589, 6.715], [6.205, 5.728, 12.738], [0.383, 10.039, 11.031], [8.938, 6.659, 6.706], [8.978, 0.225, 6.934], [0.81, 6.445, 13.383], [2.813, 1.052, 9.013], [10.467, 6.365, 10.84], [1.948, 2.023, 9.96], [1.848, 4.203, 14.376], [3.723, 6.76, 11.704], [9.802, 4.14, 15.008], [8.029, 9.513, 7.492], [2.674, 1.904, 19.965], [9.626, 1.513, 25.13], [4.378, 9.346, 24.029], [0.879, 7.907, 25.553], [6.127, 1.511, 25.13], [1.01, 8.433, 20.34], [9.626, 6.762, 25.128], [9.829, 9.779, 19.935], [2.628, 8.23, 23.736], [7.876, 9.349, 24.032], [2.627, 6.759, 25.126], [4.542, 6.786, 21.438], [0.874, 5.466, 25.495], [0.877, 4.096, 24.027], [9.862, 5.818, 21.405], [7.872, 5.469, 25.502], [2.808, 5.788, 21.345], [9.755, 1.745, 19.582], [7.878, 2.661, 25.556], [5.155, 4.154, 16.216], [6.127, 2.982, 23.74], [6.198, 9.246, 19.817], [7.878, 7.91, 25.556], [4.376, 7.907, 25.555], [7.876, 4.099, 24.03], [8.067, 6.83, 21.711], [9.491, 0.678, 21.373], [5.932, 2.869, 21.348], [7.905, 9.526, 21.798], [2.627, 2.979, 23.735], [4.375, 2.658, 25.554], [6.001, 10.494, 21.381], [7.872, 0.22, 25.504], [9.615, 0.26, 23.545], [4.535, 4.303, 21.911], [4.147, 1.926, 17.401], [0.879, 2.658, 25.554], [2.622, 0.255, 23.544], [2.704, 0.582, 21.512], [7.55, 4.218, 21.893], [9.878, 7.242, 19.881], [6.282, 5.855, 21.298], [5.534, 1.403, 19.843], [6.861, 6.709, 19.526], [8.348, 1.68, 17.08], [0.878, 9.346, 24.028], [9.626, 8.234, 23.741], [6.122, 0.258, 23.544], [0.874, 0.216, 25.497], [4.377, 4.096, 24.027], [2.624, 5.505, 23.543], [2.481, 4.56, 19.81], [4.257, 9.581, 21.916], [6.127, 6.759, 25.129], [6.121, 5.508, 23.542], [9.614, 0.249, 17.951], [0.967, 9.605, 21.959], [9.475, 10.135, 15.813], [4.377, 0.216, 25.5], [2.415, 9.938, 19.827], [6.128, 8.232, 23.741], [8.363, 9.126, 18.167], [9.615, 5.509, 23.543], [8.053, 8.236, 20.071], [0.926, 3.047, 20.129], [9.627, 2.983, 23.741], [2.627, 1.51, 25.127], [2.66, 0.752, 18.22], [4.377, 5.465, 25.499], [0.795, 1.648, 21.658], [2.574, 7.262, 19.724], [0.874, 4.341, 21.862], [7.568, 1.525, 21.48], [4.534, 1.563, 21.977], [4.222, 2.58, 15.168], [3.33, 5.704, 12.865], [0.985, 10.481, 17.53], [9.923, 4.536, 19.743], [0.136, 9.821, 14.196], [8.68, 1.624, 14.674], [4.395, 8.262, 19.472], [6.652, 1.544, 18.168], [5.985, 4.199, 19.736], [7.354, 8.69, 16.465], [3.768, 9.709, 17.345], [5.728, 5.07, 14.555], [6.467, 9.408, 12.218], [6.596, 8.814, 14.108], [4.238, 8.111, 12.443], [7.989, 4.259, 19.189], [2.74, 2.448, 11.295], [3.854, 3.806, 18.375], [9.289, 10.307, 11.252], [3.134, 8.211, 16.26], [0.221, 3.434, 16.666], [1.358, 2.653, 18.073]]}, "structure_after_r2SCAN": {"cell_angstrom": [10.5, 10.5, 31.0], "elements": "Si O O O O O O Si O Si O O Si O Si Si O O O O O O O Si O Si Si Si O Si O O Si O Si O O O Si Si O O O O O O Si Si O O O O O O Si Si O O O O O Si Si O O O O Si O Si O Si O Hf Hf O Hf Hf Hf O O Hf Hf O O Hf Hf O Hf O O O O O O O Hf O Hf Hf O O O Hf O O O O O O Hf O O Hf O O O Hf O O O Hf O O O Hf O Hf O O O O O O O Hf Hf O Hf Hf O O O O O O Hg O O O Hg Hg Hg Hg O Hg O Hg O Hg O Hg O Hg O Hg Hg O", "tags": "000101010101000101100110101010011100000101101001111000110010110010111110122221212221221211212122211112212211221111111222222112211121212112212111111111111111111111111111", "positions_angstrom": [[4.192, 7.309, 6.566], [10.113, 2.678, 7.242], [5.676, 0.878, 5.444], [7.151, 0.974, 11.062], [7.445, 2.252, 6.949], [0.04, 4.031, 12.3], [2.158, 2.069, 6.72], [4.994, 9.206, 11.733], [2.629, 6.923, 6.338], [2.264, 5.364, 13.832], [1.363, 6.406, 8.666], [2.434, 7.116, 10.87], [7.486, 5.762, 8.9], [6.693, 7.176, 8.787], [5.198, 10.013, 6.263], [8.33, 0.33, 10.124], [8.448, 8.192, 6.699], [7.568, 5.279, 10.418], [1.354, 9.588, 12.153], [10.499, 6.681, 6.298], [5.989, 3.708, 5.576], [4.094, 0.026, 11.563], [0.674, 8.783, 9.838], [3.377, 1.341, 7.516], [0.727, 1.026, 10.286], [1.363, 6.176, 7.038], [6.771, 1.972, 12.279], [5.959, 2.256, 6.326], [3.25, 1.234, 13.673], [1.162, 3.162, 7.402], [6.44, 9.789, 7.284], [6.943, 1.472, 13.823], [1.088, 7.229, 10.023], [2.922, 5.867, 15.207], [8.837, 1.728, 7.546], [5.156, 6.067, 6.206], [8.263, 9.516, 9.102], [6.666, 4.734, 7.946], [5.213, 7.354, 9.404], [10.32, 5.636, 12.303], [4.788, 8.552, 5.66], [7.586, 3.392, 12.181], [4.757, 6.188, 10.443], [4.737, 2.256, 7.426], [0.228, 1.641, 13.478], [1.644, 3.34, 8.957], [6.424, 5.077, 6.352], [0.414, 3.175, 13.653], [1.918, 6.159, 21.387], [5.189, 2.347, 12.172], [8.756, 5.815, 12.712], [8.926, 6.031, 8.217], [8.643, 1.626, 9.154], [3.774, 10.405, 6.932], [3.791, 1.484, 12.162], [7.532, 4.994, 11.997], [4.245, 7.67, 8.163], [7.83, 5.786, 5.851], [5.263, 8.737, 10.221], [1.404, 4.589, 6.715], [6.225, 5.602, 12.781], [0.472, 10.03, 10.9], [8.938, 6.659, 6.706], [8.978, 0.225, 6.934], [0.903, 6.193, 13.41], [2.813, 1.052, 9.013], [10.487, 6.4, 10.897], [1.936, 2.022, 9.929], [1.923, 3.807, 14.031], [3.733, 6.64, 11.642], [10.093, 3.608, 15.031], [8.029, 9.513, 7.492], [3.501, 1.132, 19.59], [10.512, 0.785, 24.814], [5.264, 8.619, 23.713], [1.766, 7.18, 25.238], [7.013, 0.784, 24.815], [1.796, 7.697, 20.043], [10.512, 6.035, 24.813], [10.633, 9.025, 19.616], [3.514, 7.502, 23.421], [8.762, 8.622, 23.716], [3.514, 6.031, 24.81], [5.407, 6.038, 20.787], [1.76, 4.739, 25.18], [1.763, 3.368, 23.712], [10.696, 5.038, 21.065], [8.758, 4.741, 25.187], [3.617, 4.97, 21.051], [10.637, 0.994, 19.331], [8.764, 1.934, 25.24], [5.708, 3.479, 16.119], [7.014, 2.254, 23.425], [7.004, 8.437, 19.534], [8.765, 7.183, 25.241], [5.263, 7.18, 25.239], [8.762, 3.371, 23.715], [8.934, 6.09, 21.344], [10.385, -0.104, 21.129], [6.877, 2.116, 21.037], [8.797, 8.775, 21.461], [3.514, 2.252, 23.42], [5.261, 1.93, 25.239], [6.926, 9.742, 21.081], [8.758, -0.508, 25.189], [10.501, -0.468, 23.23], [5.394, 3.66, 21.587], [4.823, 0.949, 17.008], [1.766, 1.93, 25.238], [3.509, -0.473, 23.228], [3.564, -0.133, 21.208], [8.496, 3.504, 21.56], [10.728, 6.469, 19.54], [7.246, 5.051, 20.839], [6.584, 0.598, 19.652], [7.736, 5.965, 19.131], [8.766, 1.162, 17.388], [1.764, 8.618, 23.712], [10.512, 7.506, 23.425], [7.009, -0.469, 23.229], [1.76, -0.511, 25.182], [5.263, 3.369, 23.712], [3.51, 4.777, 23.228], [3.316, 3.804, 19.448], [5.133, 8.875, 21.585], [7.014, 6.032, 24.814], [7.007, 4.78, 23.227], [10.294, -0.37, 17.738], [1.76, 8.888, 21.644], [10.008, 10.242, 15.624], [5.264, -0.511, 25.184], [3.203, 9.171, 19.567], [7.014, 7.505, 23.426], [9.174, 8.41, 17.798], [10.501, 4.781, 23.228], [8.916, 7.471, 19.714], [1.754, 2.293, 19.826], [10.513, 2.256, 23.425], [3.514, 0.782, 24.812], [3.313, -0.059, 17.942], [5.263, 4.738, 25.183], [1.683, 0.932, 21.375], [3.355, 6.479, 19.31], [1.857, 3.632, 21.525], [8.512, 0.799, 21.285], [5.36, 0.913, 21.642], [4.43, 2.063, 15.031], [3.386, 5.437, 12.676], [1.664, 9.59, 17.255], [10.761, 3.735, 19.514], [0.663, 9.904, 13.982], [8.688, 1.041, 14.608], [5.14, 7.554, 19.314], [6.828, 0.903, 17.316], [6.901, 3.416, 19.476], [7.996, 7.797, 16.229], [4.619, 8.64, 17.448], [5.979, 4.652, 14.523], [6.356, 9.428, 12.54], [6.901, 8.11, 13.999], [4.249, 7.928, 12.488], [8.922, 3.016, 18.688], [2.753, 2.377, 11.275], [4.469, 3.571, 17.914], [9.385, 10.229, 11.213], [3.829, 7.286, 16.279], [0.811, 2.791, 16.422], [2.091, 1.882, 17.679]]}, "run_times": ["melt and quench of 2 cells with the learned potential PET-MAD, 64 runs (168 atoms): 2,185 to 7,542 s each on 4 vCPUs (AMD EPYC, Intel Xeon).", "r²SCAN relaxation, 117 runs (168 atoms): 182 to 1,627 s each on 16 vCPUs (AMD EPYC, Intel Xeon).", "HSE06 single point, 3 runs (168 atoms): 560 to 1,955 s each on 16 vCPUs (AMD EPYC, Intel Xeon)."]}